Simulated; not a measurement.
{"material": "amorphous SiO₂/largely crystalline HfO₂ with an oxide layer of 75% Ti and 25% C", "family": "dipole layers between amorphous silica and largely crystalline hafnia", "design": {"dopant": "Ti", "codopant": "C", "share": 25}, "added_cations_1e14_per_cm2": {"C": 1.81, "Ti": 5.44}, "method": "Learned potentials made this structure. NEP89 quenched the two films, and PET-MAD relaxed them, and then, with every mass set to 25 u, melted the middle of the stack at 5000 K, held it at 3200 K for 4.5 ps, cooled it to 1400 K in 9 ps and then to 100 K, and relaxed it. r²SCAN at 500 eV (PAW, Γ point, dipole correction) then relaxed it for up to 12 steps, towards 0.12 eV/Å. Atoms tagged 0 stayed where the potentials put them, and those tagged 2 moved as one body. The undoped stacks' and crystalline oxides' values were calculated beforehand in the DFT code, with the same PAW files. A threshold shift is the vacuum step of a blank, which is the same stack with a layer of HfO₂, less this stack's. In trials with C alone, no chain of bonds joined the silica to the hafnia in 12 of 16 cells. The shift of such a cell is that of two separate faces with the oxide between them, and not of a bonded gate stack. About half of the carbon was free CO₂.", "check_against_measurements": "This method missed its check: for six elements, differences between mean shifts were 0.32 V off, where 0.25 was allowed and predicting no change gives 0.44. That supports a large change's direction, and not its size. The other quantities are unchecked. No measured shift was compared for C. Measured with Ti alone, in other stacks: about +0.25 V for 1 nm of its oxide (Maeng et al., Applied Physics Letters 96, 082905, 2010).", "limits": "There is no silicon channel, gate metal or fixed charge, and the layer was put at the interface by hand. The potentials have no explicit long-range electrostatics. PET-MAD's energies favour large dipoles more than r²SCAN's do, so it probably exaggerates differences between layers. The slab's free faces can set its gap. The melt's height is fixed by an assumed volume for each oxide, which the added thickness mostly repeats.", "note": "This is one small glass. Its step scatters from glass to glass by 0.6 to 1.2 V, depending on the layer, so only the mean of many is a prediction. A state's shares are as the DFT code divides it among the atoms, and another division would give other shares.", "zero_of_the_shifts": "The blank only adds HfO₂ to HfO₂, which should shift nothing, yet its vacuum step lies 0.26 ± 0.05 V from that of the stack with no layer, for an unknown cause. So the zero of these shifts is unsure by about that much, and those from the blank were mostly more negative than the measured ones. This layer's mean shift is negative from the blank and positive from the stack with no layer, so the calculation doesn't show which way it moves a threshold.", "threshold_shift_of_all_cells_V": {"mean": -0.143, "standard_error": 0.059, "cells": 124, "mean_from_the_stack_with_no_layer": 0.131}, "r2SCAN": {"vacuum_step_hafnia_less_silica_eV": -1.399, "slab_gap_eV": 3.558, "highest_filled_state_shares": {"Si": 0.0, "O": 0.95, "Hf": 0.05, "Ti": 0.0, "C": 0.0}, "lowest_empty_state_shares": {"Si": 0.0, "O": 0.21, "Hf": 0.04, "Ti": 0.75, "C": 0.0}, "threshold_shift_V": -0.129, "largest_force_left_eV_per_angstrom": 0.095, "dopants": {"C": {"effective_coordination_number": 2.0, "oxygen_bond_angstrom": 1.161, "share_of_its_oxygens_on_Si": 0.0, "share_of_its_oxygens_on_Hf": 0.0}, "Ti": {"effective_coordination_number": 4.3, "oxygen_bond_angstrom": 1.848, "share_of_its_oxygens_on_Si": 0.3, "share_of_its_oxygens_on_Hf": 0.5}}, "Si_O_Si_bridges": 45, "oxygens_on_one_Si": 6, "O_O_bonds": 0}, "structure_from_the_learned_potentials": {"cell_angstrom": [10.5, 10.5, 29.0], "elements": "Si O O O O O O O O O Si O Si O O Si Si Si O O O O Si O O O O O Si O O Si O O O Si Si O O O O O O O O Si O Si O O Si Si Si O Si Si Si Si O O Si O O Si O O O Si O O Si O O O Hf Hf Hf O O Hf Hf O O O O Hf O O O Hf O O Hf O O O Hf O O Hf Hf Hf O Hf O O O O Hf O Hf O O O Hf Hf O O O O Hf O Hf O Hf O O O O Hf O O O O O O O Hf O O O O Hf Hf O Ti Ti O C O O Ti Ti O O O C O O O O O Ti Ti O O O O", "tags": "101111111000101100001001001001001111110001001000101111111000110011000111211211111111222211121212121221211221222221112122212122121222112111211222111111111111111111111111", "positions_angstrom": [[6.992, 4.128, 11.108], [1.604, 3.578, 8.478], [10.344, 9.309, 13.131], [0.487, 2.711, 10.701], [7.335, 5.573, 11.826], [8.034, 9.744, 9.735], [6.674, 0.443, 11.72], [6.225, 4.558, 9.73], [5.45, 9.171, 10.312], [5.848, 6.997, 8.841], [1.526, 3.075, 6.945], [8.261, 9.441, 5.214], [9.475, 2.188, 10.813], [1.726, 1.472, 6.88], [9.724, 6.926, 11.662], [0.462, 6.667, 10.627], [8.939, 3.014, 5.86], [4.393, 4.19, 6.887], [9.164, 0.213, 7.337], [5.529, 4.785, 5.829], [4.505, 1.066, 10.352], [5.599, 0.946, 6.043], [9.341, 0.075, 5.72], [0.052, 9.215, 16.231], [7.541, 5.536, 7.398], [2.897, 3.779, 6.282], [2.303, 4.805, 15.447], [0.413, 10.182, 5.458], [8.28, 0.438, 8.658], [1.815, 6.737, 11.503], [4.138, 5.215, 8.12], [7.196, 8.347, 5.846], [0.268, 5.206, 9.977], [7.414, 8.248, 11.745], [0.365, 9.94, 10.366], [0.228, 10.366, 11.962], [1.362, 9.163, 9.323], [8.434, 3.389, 11.112], [1.435, 9.415, 7.698], [3.192, 10.084, 5.81], [8.231, 4.339, 5.157], [2.387, 0.579, 15.015], [5.116, 2.912, 7.583], [6.744, 0.899, 8.372], [8.299, 6.78, 9.645], [7.1, 5.345, 5.839], [7.702, 2.66, 6.884], [7.386, 6.855, 8.342], [2.86, 9.43, 9.913], [7.171, 6.848, 5.159], [1.25, 3.926, 10.002], [5.077, 5.676, 9.373], [5.412, 1.505, 11.667], [9.066, 1.636, 9.369], [4.313, 10.094, 9.638], [8.15, 6.88, 11.271], [6.907, 9.544, 10.904], [1.708, 10.411, 6.441], [7.702, 8.119, 7.376], [9.097, 1.572, 5.068], [2.656, 6.157, 14.591], [3.312, 5.612, 13.193], [4.488, 10.1, 8.039], [6.295, 1.896, 7.181], [0.75, 7.666, 9.39], [1.717, 0.423, 12.292], [5.653, 8.899, 5.864], [4.717, 10.113, 6.429], [10.487, 3.394, 6.371], [2.541, 4.254, 10.928], [3.008, 5.656, 11.615], [4.289, 6.086, 10.72], [4.71, 5.973, 23.931], [1.172, 5.926, 20.316], [5.281, 5.899, 18.412], [6.148, 9.476, 22.405], [10.446, 2.54, 18.467], [3.743, 5.943, 20.063], [1.418, 2.304, 16.937], [7.929, 0.707, 19.758], [2.684, 7.71, 19.813], [3.937, 2.37, 16.594], [6.428, 2.453, 20.312], [8.942, 7.32, 15.17], [2.268, 5.975, 23.88], [0.898, 2.475, 22.399], [9.96, 9.475, 23.931], [5.034, 0.726, 22.113], [4.276, 7.681, 18.355], [5.225, 2.458, 18.627], [9.036, 9.422, 19.834], [10.282, 7.725, 22.117], [5.199, 9.538, 18.559], [5.035, 7.724, 22.118], [4.026, 0.748, 18.441], [10.284, 4.226, 22.115], [0.021, 9.363, 18.265], [2.268, 2.475, 23.873], [6.86, 8.394, 18.058], [8.814, 4.223, 23.508], [6.151, 2.475, 22.41], [7.864, 4.202, 19.795], [9.96, 5.974, 23.931], [7.865, 7.8, 19.764], [3.976, 9.185, 13.64], [5.034, 4.224, 22.117], [2.31, 0.722, 21.918], [6.428, 8.465, 15.341], [0.899, 5.976, 22.405], [2.268, 9.478, 23.878], [3.562, 4.222, 23.505], [7.519, 2.478, 23.887], [7.562, 4.22, 21.924], [9.567, 1.03, 11.947], [2.643, 4.304, 19.877], [10.438, 5.994, 18.684], [7.562, 0.73, 21.924], [1.158, 2.386, 20.092], [7.561, 7.724, 21.923], [4.709, 9.474, 23.929], [3.562, 0.723, 23.503], [1.405, 4.451, 18.226], [6.148, 5.974, 22.407], [3.942, 4.346, 18.099], [3.563, 7.723, 23.506], [7.518, 9.478, 23.878], [6.464, 9.477, 20.278], [2.312, 4.226, 21.919], [1.191, 9.494, 20.252], [8.813, 7.724, 23.507], [9.962, 2.473, 23.928], [10.282, 0.724, 22.113], [8.974, 6.002, 20.077], [3.763, 9.441, 20.088], [4.709, 2.472, 23.932], [3.707, 2.569, 20.011], [9.181, 7.514, 18.005], [2.566, 0.613, 19.873], [7.519, 5.976, 23.88], [8.944, 2.486, 19.994], [9.354, 4.251, 18.234], [2.311, 7.724, 21.923], [0.899, 9.475, 22.403], [8.814, 0.724, 23.508], [6.52, 0.814, 18.312], [4.641, 8.549, 15.196], [2.892, 0.777, 16.714], [0.31, 4.358, 13.249], [9.78, 4.271, 13.775], [9.356, 1.511, 15.308], [8.752, 4.172, 14.296], [2.609, 3.701, 16.791], [3.107, 0.275, 13.399], [6.536, 6.138, 16.819], [5.967, 3.032, 11.733], [9.525, 0.768, 18.242], [8.212, 1.43, 15.126], [1.263, 7.616, 18.37], [1.69, 0.099, 18.059], [4.445, 1.394, 12.951], [3.843, 6.925, 15.4], [4.195, 9.746, 16.536], [10.417, 8.273, 14.714], [7.562, 7.515, 16.43], [7.069, 1.35, 14.96], [6.446, 6.095, 20.07], [6.47, 4.067, 18.367], [1.344, 7.1, 14.513]]}, "structure_after_r2SCAN": {"cell_angstrom": [10.5, 10.5, 29.0], "elements": "Si O O O O O O O O O Si O Si O O Si Si Si O O O O Si O O O O O Si O O Si O O O Si Si O O O O O O O O Si O Si O O Si Si Si O Si Si Si Si O O Si O O Si O O O Si O O Si O O O Hf Hf Hf O O Hf Hf O O O O Hf O O O Hf O O Hf O O O Hf O O Hf Hf Hf O Hf O O O O Hf O Hf O O O Hf Hf O O O O Hf O Hf O Hf O O O O Hf O O O O O O O Hf O O O O Hf Hf O Ti Ti O C O O Ti Ti O O O C O O O O O Ti Ti O O O O", "tags": "101111111000101100001001001001001111110001001000101111111000110011000111211211111111222211121212121221211221222221112122212122121222112111211222111111111111111111111111", "positions_angstrom": [[7.015, 4.126, 11.103], [1.604, 3.578, 8.478], [10.509, 9.257, 13.049], [0.498, 2.712, 10.707], [7.36, 5.568, 11.823], [8.058, 9.718, 9.707], [6.734, 0.451, 11.678], [6.254, 4.56, 9.721], [5.483, 9.162, 10.305], [5.848, 6.997, 8.841], [1.526, 3.075, 6.945], [8.261, 9.441, 5.214], [9.495, 2.171, 10.837], [1.726, 1.472, 6.88], [9.744, 6.925, 11.662], [0.492, 6.656, 10.65], [8.939, 3.014, 5.86], [4.393, 4.19, 6.887], [9.164, 0.213, 7.337], [5.529, 4.785, 5.829], [4.522, 1.043, 10.369], [5.599, 0.946, 6.043], [9.341, 0.075, 5.72], [0.265, 9.161, 16.093], [7.541, 5.536, 7.398], [2.897, 3.779, 6.282], [2.599, 4.756, 15.382], [0.413, 10.182, 5.458], [8.28, 0.438, 8.658], [1.834, 6.69, 11.547], [4.138, 5.215, 8.12], [7.196, 8.347, 5.846], [0.287, 5.204, 9.987], [7.446, 8.247, 11.74], [0.416, 9.983, 10.329], [0.339, 10.38, 11.93], [1.397, 9.16, 9.316], [8.449, 3.368, 11.146], [1.435, 9.415, 7.698], [3.192, 10.084, 5.81], [8.231, 4.339, 5.157], [2.624, 0.325, 14.947], [5.116, 2.912, 7.583], [6.744, 0.899, 8.372], [8.307, 6.774, 9.64], [7.1, 5.345, 5.839], [7.702, 2.66, 6.884], [7.386, 6.855, 8.342], [2.895, 9.396, 9.909], [7.171, 6.848, 5.159], [1.26, 3.92, 10.002], [5.096, 5.666, 9.355], [5.461, 1.495, 11.655], [9.057, 1.622, 9.4], [4.339, 10.076, 9.637], [8.173, 6.875, 11.265], [6.943, 9.534, 10.885], [1.708, 10.411, 6.441], [7.702, 8.119, 7.376], [9.097, 1.572, 5.068], [2.95, 6.117, 14.548], [3.492, 5.562, 13.121], [4.488, 10.1, 8.039], [6.295, 1.896, 7.181], [0.795, 7.664, 9.428], [1.838, 0.413, 12.252], [5.653, 8.899, 5.864], [4.717, 10.113, 6.429], [10.487, 3.394, 6.371], [2.566, 4.235, 10.911], [3.053, 5.633, 11.584], [4.298, 6.099, 10.677], [5.15, 5.864, 23.768], [1.609, 5.832, 20.15], [5.678, 5.805, 18.25], [6.589, 9.367, 22.242], [10.855, 2.464, 18.34], [4.176, 5.836, 19.899], [1.857, 2.166, 16.858], [8.355, 0.613, 19.597], [3.09, 7.608, 19.644], [4.334, 2.254, 16.393], [6.862, 2.334, 20.137], [9.281, 7.152, 15.017], [2.708, 5.866, 23.717], [1.338, 2.366, 22.236], [10.4, 9.366, 23.768], [5.474, 0.617, 21.95], [4.654, 7.585, 18.196], [5.649, 2.351, 18.463], [9.447, 9.316, 19.671], [10.723, 7.616, 21.954], [5.604, 9.429, 18.412], [5.475, 7.615, 21.955], [4.442, 0.652, 18.291], [10.724, 4.117, 21.952], [0.403, 9.25, 18.108], [2.708, 2.366, 23.71], [7.23, 8.232, 17.894], [9.254, 4.115, 23.345], [6.591, 2.366, 22.247], [8.28, 4.114, 19.633], [10.4, 5.866, 23.768], [8.281, 7.685, 19.601], [4.257, 9.086, 13.454], [5.474, 4.115, 21.954], [2.75, 0.614, 21.755], [6.781, 8.343, 15.126], [1.339, 5.867, 22.242], [2.708, 9.37, 23.715], [4.002, 4.114, 23.342], [7.959, 2.369, 23.724], [8.002, 4.112, 21.761], [9.648, 1.015, 11.973], [3.069, 4.203, 19.719], [10.847, 5.89, 18.534], [8.002, 0.621, 21.761], [1.589, 2.27, 19.944], [8.001, 7.616, 21.76], [5.149, 9.365, 23.766], [4.002, 0.614, 23.34], [1.798, 4.32, 18.094], [6.588, 5.865, 22.244], [4.34, 4.249, 17.918], [4.003, 7.614, 23.344], [7.959, 9.369, 23.715], [6.889, 9.367, 20.106], [2.752, 4.118, 21.756], [1.617, 9.383, 20.098], [9.253, 7.615, 23.344], [10.402, 2.364, 23.765], [10.723, 0.615, 21.95], [9.408, 5.895, 19.95], [4.182, 9.339, 19.938], [5.149, 2.363, 23.769], [4.148, 2.482, 19.844], [9.577, 7.392, 17.876], [2.974, 0.499, 19.709], [7.959, 5.867, 23.717], [9.371, 2.404, 19.847], [9.745, 4.161, 18.072], [2.751, 7.616, 21.76], [1.339, 9.366, 22.24], [9.254, 0.615, 23.345], [6.946, 0.703, 18.146], [4.99, 8.479, 15.002], [3.306, 0.652, 16.569], [0.141, 4.478, 13.344], [9.624, 4.364, 13.894], [9.645, 1.571, 15.175], [8.612, 4.226, 14.445], [3.016, 3.581, 16.65], [3.273, 0.13, 13.298], [6.861, 6.015, 16.601], [5.977, 3.033, 11.707], [9.96, 0.68, 18.115], [8.51, 1.388, 14.988], [1.66, 7.513, 18.204], [2.132, -0.091, 17.887], [4.547, 1.357, 12.978], [4.182, 6.869, 15.297], [4.644, 9.661, 16.372], [10.689, 8.2, 14.596], [7.883, 7.393, 16.241], [7.378, 1.213, 14.811], [6.873, 5.993, 19.9], [6.866, 3.98, 18.221], [1.668, 7.095, 14.498]]}, "run_times": ["melt and quench of 2 cells with the learned potential PET-MAD, 64 runs (168 atoms): 2,254 to 6,858 s each on 4 vCPUs (AMD EPYC, Intel Xeon).", "r²SCAN relaxation, 124 runs (168 atoms): 97 to 1,110 s each on 16 vCPUs (AMD EPYC, Intel Xeon).", "HSE06 single point, 4 runs (168 atoms): 434 to 783 s each on 16 vCPUs (AMD EPYC, Intel Xeon)."]}